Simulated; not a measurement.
{"formula": "BaY2CuO5", "space_group": "Pnma", "property": "relaxed structure and ground state", "method": {"name": "r²SCANh", "program": "dft", "in_general": "The crystal is relaxed with density functional theory in a plane-wave PAW code, using r²SCANh, a hybrid of r²SCAN with a tenth of exact exchange, with spin. DFT starts from a learned potential's guess (PET-MAD or PET-OMat) where that lies near the starting structure, and from the starting structure too where the guess goes far. A few collinear magnetic orders are tried wherever a moment survives, and the relaxation keeps the starting symmetry unless such an order lowers it. All this is at 0 K, for perfectly ordered crystals, without zero-point energy, spin–orbit coupling, a Hubbard U or long-range dispersion forces. Here r²SCAN relaxes each crystal first and searches its magnetic orders. r²SCANh then relaxes it again on a coarser k-mesh, and its energy is corrected to the usual mesh by the change that r²SCAN shows between the two. That leaves an error of about 2 meV per atom in an insulator, and up to 20 in a metal. Where both functionals give a crystal no moments and a gap of over 0.15 eV, and r²SCAN shows that the coarser mesh displaces its structure, that is corrected in the same way."}, "values": {"volume_Å3_per_atom": 13.6, "density_g_per_cm3": 6.22, "formation_energy_eV_per_atom": -3.016, "band_gap_eV": 3.03, "least_direct_gap_eV": 3.03, "magnetic_order": "antiferromagnetic", "net_spin_moment_μB_per_formula_unit": 0.0, "largest_atomic_spin_moment_μB": 0.68}, "structure": {"cell": {"a": 12.137, "b": 5.649, "c": 7.14}, "sites": [["Ba", "4c", 0.0952, 0.25, 0.0689], ["Y", "4c", 0.2121, 0.25, 0.6151], ["Y", "4c", 0.426, 0.25, 0.8961], ["Cu", "4c", 0.3396, 0.25, 0.2843], ["O", "4c", 0.3999, 0.25, 0.5812], ["O", "8d", 0.0679, 0.5076, 0.6647], ["O", "8d", 0.2281, 0.0051, 0.3551]], "relaxed_in": "r²SCANh", "starting_structure": "a measured one from the Crystallography Open Database", "before_relaxation": {"space_group": "Pnma", "cell": {"a": 12.179, "b": 5.659, "c": 7.132}, "sites": [["Ba", "4c", 0.0952, 0.25, 0.0698], ["Y", "4c", 0.2118, 0.25, 0.6163], ["Y", "4c", 0.4261, 0.25, 0.8958], ["Cu", "4c", 0.3406, 0.25, 0.2873], ["O", "4c", 0.3996, 0.25, 0.5801], ["O", "8d", 0.0675, 0.5072, 0.6655], ["O", "8d", 0.2276, 0.0044, 0.3562]]}}, "measured": ["Measured at 293 K: a = 12.179 Å, b = 5.659 Å and c = 7.132 Å (Hsu et al., Acta Crystallographica B, 1996; COD 2101545). The relaxed volume is 0.4% smaller. In the measured cell, the relaxed fractional coordinates put every atom within 0.03 Å of its measured place."], "notes_on_the_results": {"notes": ["Relaxed BaY₂CuO₅: space group Pnma, 36 atoms in the primitive cell, 13.60 Å³ per atom, 6.22 g/cm³", "Neighbours: Ba has 11 O at 2.60 to 3.25 Å. Y1 has 7 O at 2.29 to 2.35 Å. Y2 has 7 O at 2.27 to 2.38 Å and 1 Cu at 2.96 Å. Cu has 5 O (2 at 1.97, 2 at 2.00 and 1 at 2.24 Å) and 2 Y at 2.82 and 2.96 Å [CuO₅ square pyramid]. O1 has 1 Cu at 2.24 Å, 2 Y at 2.27 and 2.29 Å and 3 Ba (1 at 2.60 and 2 at 2.83 Å). O2 and O3 have 1 Cu at 1.97 to 2.00 Å, 3 Y at 2.30 to 2.38 Å and 2 Ba at 2.95 to 3.25 Å. The shortest Ba–Cu distance is 3.27 Å, Y–Y 3.28 Å, Ba–Y 3.54 Å and Ba–Ba 3.78 Å.", "Formation energy: −3.016 eV per atom, from bcc Ba (space group Im-3m), hcp Y (space group P6_3/mmc, ferromagnetic in the lowest state that our search found in r²SCANh, unlike the real metal; the moments lower it by about 75 meV per atom), fcc Cu (space group Fm-3m) and O₂ molecules.", "Magnetism: antiferromagnetic, with no net moment. Spins are opposed in half of the Cu–Cu pairs at 5.05 Å and in all at 5.65 Å. The spins form alternating (011) layers, 4.4 Å apart. The moments within atomic spheres, whose radii are about 0.4 of each atom's shortest bond and so grow with it, are Cu ±0.68, O2 ±0.08, O3 ±0.08 μB. r²SCAN searched the magnetic orders from 14 collinear starts, and its best with opposed spins was then relaxed in r²SCANh, as were parallel spins. In r²SCANh it lies 8.8 meV per Cu below them. The hybrid's coarser k-mesh shifts r²SCAN's own difference between the two by 7 meV per Cu, and may shift the hybrid's by much of that. So that difference isn't given as the energy between orders. In r²SCAN itself, the best order with opposed spins lies 8.9 meV per Cu below parallel spins.", "r²SCAN had relaxed the crystal to 13.68 Å³ per atom.", "Band gap (r²SCANh): 3.03 eV, direct. That is in the zone of the magnetic cell, which is twice as large as the crystal's primitive cell and folds its bands. On this structure r²SCAN's gap is 1.62 eV, and direct."]}, "run_times": {"this_calculation": ["The learned potential PET-MAD, first guess at the structure, which DFT may not use (36 atoms): 17 s on 4 vCPUs (AMD EPYC).", "r²SCAN single point, 18 runs (spin-polarised): from 9 s (72 atoms, 3 k-points) to 77 s (72 atoms, 48 k-points) on 16 vCPUs, summing to 7.8 min.", "r²SCAN single point, 7 runs (36 atoms): from 20 s (18 k-points, light settings) to 54 s (18 k-points, spin-polarised, light settings) on 4 vCPUs (Intel Xeon), summing to 4.1 min.", "r²SCAN relaxation (36 atoms, 40 k-points, spin-polarised, 6 steps): 25 s on 16 vCPUs (AMD EPYC).", "r²SCANh single point (72 atoms, 3 k-points, spin-polarised): 73 s on 32 vCPUs (Intel Xeon).", "r²SCANh single point (36 atoms, 6 k-points, spin-polarised): 2.8 min on 16 vCPUs (Intel Xeon).", "PBEsol+U single point, 4 runs (spin-polarised): from 17 s (36 atoms, 6 k-points) to 45 s (72 atoms, 4 k-points) on 4 vCPUs (Intel Xeon), summing to 1.9 min.", "PBEsol+U search for the lowest filling of the orbitals, 2 runs (spin-polarised, light settings): 22 s (36 atoms, 6 k-points) and 69 s (72 atoms, 4 k-points) on 4 vCPUs (Intel Xeon).", "r²SCANh single point (72 atoms, 3 k-points, spin-polarised): 11 min on 32 vCPUs (Intel Xeon).", "r²SCANh single point (36 atoms, 6 k-points, spin-polarised): 4.3 min on 16 vCPUs (AMD EPYC).", "r²SCANh relaxation (72 atoms, 3 k-points, spin-polarised, 5 steps): 2.3 min on 32 vCPUs (Intel Xeon).", "r²SCANh relaxation (36 atoms, 6 k-points, spin-polarised, 5 steps): 73 s on 16 vCPUs (AMD EPYC).", "r²SCAN single point with band energies, 3 runs (72 atoms, 48 k-points, spin-polarised): from 1.8 min (bands at 23 k-points) to 3.5 min (bands at 55 k-points) on 16 vCPUs (Intel Xeon), summing to 7.8 min.", "r²SCANh single point with band energies (72 atoms, 4 k-points, bands at 2 k-points, spin-polarised): 1.8 min on 32 vCPUs (Intel Xeon).", "Together these used 16 vCPU-hours."]}}